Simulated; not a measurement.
{"formula": "Gd3GaO6", "space_group": "Cmc2_1", "property": "magnetic ordering temperature, exchange couplings and magnons", "method": {"name": "r²SCAN fit to collinear orders' energies, with a classical Monte Carlo", "program": "The DFT code and UppASD 6.0.2", "known_error": "Our tests had too few crystals with such spins to give its error."}, "notes": ["These values belong to the calculated collinear order, which may well not be the real one, and another order would have others.", "The couplings are from the energies of collinear orders, with the relaxed crystal held. 22 runs were made, in cells of up to 40 atoms. The k-meshes have 24 to 48 points.", "The model leaves out anisotropy, which can hold a collinear order against a small gain.", "The Curie–Weiss temperature is much rougher than an ordering temperature, and can have the wrong sign where couplings compete.", "A coupling's neighbours are the number of such pairs that an atom of its first site has, on average.", "With the same couplings, quantum spins S would have mean-field and Curie–Weiss temperatures (S + 1)/S times as large as these classical ones.", "The model leaves out the spins' dipolar energy, which matters where they order at a few kelvin.", "An element's sites are numbered as they come in the structure.", "The remaining notes are on the crystal's structure and ground state.", "The gap in r²SCAN is typically 20 to 30% too narrow, by our tests.", "r²SCAN can choose the wrong magnetic order, or give one to a crystal that really has none."], "caution": "Some of these results are doubtful; see the notes after them.", "structure": {"cell": {"a": 8.984, "b": 11.264, "c": 5.477}, "sites": [["Gd", "4a", 0, 0.1032, 0], ["Gd", "8b", 0.193, 0.3944, 0.0452], ["Ga", "4a", 0, 0.3074, 0.5777], ["O", "4a", 0, 0.2846, 0.2456], ["O", "4a", 0, 0.4594, 0.7142], ["O", "8b", 0.1563, 0.2375, 0.7508], ["O", "8b", 0.16, 0.0152, 0.2741]], "relaxed_in": "r²SCAN", "starting_structure": "a measured one from the Crystallography Open Database"}, "values": {"neel_temperature_K": null, "mean_field_temperature_K": null, "curie_weiss_temperature_K": -19, "model_keeps_the_order": false, "magnon_bandwidth_meV": null, "mean_spins_with_what_they_induce_μB": {"Gd1": 7.0, "Gd2": 7.0}, "chief_couplings": [{"pair": "Gd2–Gd2", "distance_Å": 3.47, "neighbours": 1, "spins": "parallel", "J_meV": -0.29}, {"pair": "Gd2–Gd2", "distance_Å": 3.63, "neighbours": 2, "spins": "opposed", "J_meV": -0.47}, {"pair": "Gd2–Gd2", "distance_Å": 4.37, "neighbours": 2, "spins": "opposed", "J_meV": 0.04}, {"pair": "Gd2–Gd2", "distance_Å": 5.02, "neighbours": 2, "spins": "opposed", "J_meV": -0.06}, {"pair": "Gd2–Gd2", "distance_Å": 6.19, "neighbours": 2, "spins": "opposed", "J_meV": 0.02}, {"pair": "Gd1–Gd1", "distance_Å": 3.59, "neighbours": 2, "spins": "opposed", "J_meV": -0.88}, {"pair": "Gd1–Gd2", "distance_Å": 3.63, "neighbours": 2, "spins": "opposed", "J_meV": -1.08}, {"pair": "Gd1–Gd2", "distance_Å": 3.72, "neighbours": 4, "spins": "half opposed", "J_meV": -0.62}, {"pair": "Gd1–Gd2", "distance_Å": 4.07, "neighbours": 2, "spins": "parallel", "J_meV": -0.21}]}, "ground_state": {"method": "r²SCAN", "program": "dft", "energy_above_hull_meV_per_atom": 0, "magnetic_order": "antiferromagnetic", "kind_of_order_is_decided_in_this_method": false}, "notes_on_the_results": {"notes": ["They are fitted to E = −Σ J e·e over pairs of unit vectors, so a positive J favours parallel spins. There are 16 couplings, out to 6.2 Å, which take in those of longer bonds. Of the couplings, 6 are too small to tell from none, and taken as none. The fit misses the energies by 0.01 meV per spin, where those energies span 3.4 meV per spin.", "All of one atom's couplings add up to: Gd1 +3.30, Gd2 +1.44 meV. In such a sum each counts as positive where it favours this order. In the model, parallel spins lie 3.4 meV per spin above this order, with the structure held.", "Cooled in UppASD, the model ends in a spiral or canted state, 0.03 meV per spin below this order. That gain is 2.9% of the cooled state's energy. In that state the Gd2–Gd2 pairs at 3.63 Å that are opposed in this order have a mean cosine of −0.50, and the Gd1–Gd2 pairs at 3.72 Å that are parallel in this order have a mean cosine of +0.20.", "In a classical Monte Carlo (UppASD) the cooled state orders at 2.4 K, against 9.4 K in mean field. Since that state isn't the collinear order that was calculated, neither of its temperatures is given as a value.", "The remaining notes are on the crystal's structure and ground state.", "The magnetic order is undecided, since the lowest states are too close to rank with confidence."]}, "run_times": {"this_property": ["r²SCAN single point, 20 runs (spin-polarised): from 18 s (20 atoms, 48 k-points) to 3.0 min (40 atoms, 24 k-points) on 16 vCPUs, summing to 19 min.", "r²SCAN single point, 2 runs (20 atoms, 48 k-points, spin-polarised): 66 to 73 s each on 4 vCPUs (AMD EPYC).", "UppASD, classical Heisenberg Monte Carlo temperature scan with the model's ground state (6 spins and 36 couplings per cell, supercells of some thousands of spins): 26 s on 16 vCPUs (AMD EPYC).", "Together these used 5.4 vCPU-hours."]}}